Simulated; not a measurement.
{"step": "Al(CH3)2ClF* → Al(CH3)2F* + Cl*", "face": "D0₂₃-ZrAl₃(110)", "about": "Part of a network of reactions for the thermal atomic layer deposition of ZrAl3 on itself. The slab was cut from the crystal at rev-vdW-DF2's lattice (a = 4.007, c = 17.296 Å), and is 8.6 Å thick, with its lowest 57% of atoms held and Al outermost. In rev-vdW-DF2 it had the lowest surface energy of 26 endings of 5 low-index faces that aren't polar, each in its smallest cell, at chemical potentials midway between those of the film's equilibria with its two neighbouring solids. In rev-vdW-DF2's tests of this slab with Cl, CO and an adatom, a finer k-mesh than the energies' moved an energy of adsorption by up to 0.03 eV (1.9%), a wider cell (where the site was the same) by 0.01 eV (0.7%), and more held layers by 0.05 eV (3.6%), where the percentages are of those energies' mean size. The film is taken to be this form of the crystal, though it may grow in another, or be amorphous.", "method": "Plane-wave PAW DFT in our DFT code. rev-vdW-DF2 made the structures and vibrations, from starts that learned potentials proposed, and r²SCAN+rVV10, optB88-vdW and RPBE are single points on those structures. optB88-vdW is close kin to rev-vdW-DF2, so their agreement shows little, and RPBE has no dispersion, so it binds large fragments too weakly. A star marks what is adsorbed. Each fragment is alone in its cell on a clean face, where a film that grows is crowded and rough. Energies are electronic, with no zero-point energy unless they say so. The slab is Al66Zr18, with its lowest 48 atoms held, in a cell of 1.47 nm² by 27.5 Å, with a dipole correction. Its k-mesh is 2×2 shifted for structures and 3×3 shifted for energies, which are extrapolated from a Gaussian smearing of 0.2 eV. Each energy had a search for lower electronic states. rev-vdW-DF2's also tested for a magnet, and the other methods have spin only where it found one. Wavenumbers are with the slab held still, so by the reduced mass the stretch of a bond to one of its atoms is too low, by up to about half where that atom is much the lighter. Reactants and products are each at their lowest found, and apart, from runs that aren't among those timed here. Atoms count as bonded within 1.22 times the sum of their covalent radii plus 0.1 Å, and hollows of different stacking aren't told apart.", "search": "The learned potential PET-MAD began 18 scans and 40 guesses with the bonds half made, and refined the lowest, which it also tried at 24 other places. Another learned potential climbed from 32 copies of the lowest tops. DFT tried 4 of the lowest paths, and a lower one may exist. Moves between sites and conformers are taken to be faster than the step. One calculator jumped between all these structures, which is the likely cause of any warning on its trajectory's energy.", "known_errors": ["Against 15 barriers of small molecules on Ru, Rh, Ir and NiAl, derived from measurements (three are those of functionals that match molecular beams, one of them RPBE), the mean absolute error was 0.41 eV (46% of the mean size) in rev-vdW-DF2, 0.50 (55%) in r²SCAN+rVV10, 0.35 (39%) in optB88-vdW and 0.16 (18%) in RPBE. On average rev-vdW-DF2 put the 7 from the gas 0.56 eV (77%) too low, the 5 splittings on the surface 0.29 eV (31%) too low and the 3 recombinations 0.28 eV (22%) too high. In rev-vdW-DF2, 29 differences between them of over 0.2 eV (0.87 on average) were 58% off, and 86% had the right sign. So rev-vdW-DF2 missed our pass mark (0.2 eV and 25%, with differences under 50% off and 85% right in sign). RPBE met it. Trends between faces are barely tested. No measured case had a halogen, a precursor or a large ligand, or was on Mo or a silicide.", "In all 26 whole reactions that were checked against tabulated enthalpies (of metal halides, carbonyls and RuO₄), all four methods put the way from the gaseous precursor to the film too far uphill, by a mean 1.6 to 1.9 eV a molecule (47% to 57% of the mean size). Their spread doesn't show this error, and how it's shared among the steps is unknown.", "A random 162 steps were searched again on PET-MAD alone, about three times as hard and from another seed. In rev-vdW-DF2 its top was over 0.1 eV lower (about 14% of a typical barrier) in 24, and that much higher in 11. Only 10 of the lower ones were converged saddles that lead to the products, and those were at most 0.5 eV lower.", "As a test of the program alone, VASP made r²SCAN+rVV10 single points on the same structures for 1099 steps of smaller fragments without spin. Its barriers differed from our DFT code's by a mean 0.004 eV (0.6% of their mean size), and by at most 0.03."], "outcome": "The top is a saddle that was converged on DFT's forces, with a negative curvature along its mode. DFT relaxations from its two sides gave the structures before and after it. Those could stop at 0.05 eV/Å, so either may be a shelf and no true minimum.", "top_above_the_reactants_eV": {"rev-vdW-DF2": 0.5, "r²SCAN+rVV10": 0.56, "optB88-vdW": 0.56, "RPBE": 0.68, "range": "0.18 eV, 31% of their mean size (0.06 eV without RPBE)"}, "reaction_energy_eV": {"rev-vdW-DF2": -0.14, "r²SCAN+rVV10": -0.22, "optB88-vdW": 0.01, "RPBE": 0.04, "range": "0.26 eV, 254% of their mean size (0.23 eV without RPBE)", "signs": "differ, but only by RPBE's"}, "rates": {"about": "By transition-state theory, at kT/h over the highest in free energy of the top and the two sides, with no tunnelling, diffusion or count of equivalent paths. Where two fragments meet, a constant is per site, and is to be multiplied by both coverages. The adsorbate's atoms vibrate harmonically on a rigid slab, with imaginary modes and those under 50 cm⁻¹ raised to that, which understates the entropy of what is loosely bound.", "°C": [200, 300, 400], "forward": {"rev-vdW-DF2_zero_point_change_to_the_top_eV": -0.01, "rev-vdW-DF2_prefactor_over_the_top_at_300_°C_per_s": "2.6e+12", "log10_rate_constant_per_s": {"rev-vdW-DF2": [7.2, 8.2, 8.8], "r²SCAN+rVV10": [6.6, 7.6, 8.3], "optB88-vdW": [6.6, 7.6, 8.3], "RPBE": [5.2, 6.5, 7.4], "range": [2.0, 1.7, 1.4], "range_without_RPBE": [0.6, 0.6, 0.5]}}, "backward": {"rev-vdW-DF2_zero_point_change_to_the_top_eV": 0.0, "rev-vdW-DF2_prefactor_over_the_top_at_300_°C_per_s": "2.6e+13", "log10_rate_constant_per_s": {"rev-vdW-DF2": [6.6, 7.8, 8.6], "r²SCAN+rVV10": [5.1, 6.6, 7.6], "optB88-vdW": [7.5, 8.5, 9.3], "RPBE": [6.6, 7.8, 8.6], "range": [2.4, 1.9, 1.7], "range_without_RPBE": [2.4, 1.9, 1.7]}}}, "in_rev-vdW-DF2": {"apart": {"Al(CH3)2ClF*": "Cl to 1 Al; F to 1 Al", "Al(CH3)2F*": "Al to 2 Al and 1 Zr; C to 1 Al; F to 1 Al", "Cl*": "Cl to 2 Al"}, "along_the_path": {"before": {"eV_against_the_top_on_the_structures_mesh": -0.32, "parting_Al1–Cl10_Å": 2.36, "bonded": "Cl to 1 Al; F to 1 Al"}, "top": {"eV_against_the_top_on_the_structures_mesh": 0.0, "parting_Al1–Cl10_Å": 2.94, "bonded": "Cl to 2 Al; F to 1 Al"}, "after": {"eV_against_the_top_on_the_structures_mesh": -0.02, "parting_Al1–Cl10_Å": 3.16, "bonded": "Al to 1 Al; Cl to 2 Al; F to 1 Al"}}, "at_the_top": {"bonds_to_the_slab_Å": {"Cl10–Al(s)": [2.42, 2.46], "F11–Al(s)": [1.89]}, "own_bonds_Å": {"Al1–C2": 1.95, "Al1–C6": 1.95, "Al1–F11": 1.8}, "bader_charge_e": -1.11, "bader_charges_e": {"Al1": 2.23, "C2": -0.73, "C6": -0.73, "Cl10": -0.9, "F11": -0.99}, "work_function_eV": {"clean": 4.21, "with_it": 4.09}, "largest_move_of_a_slab_atom_Å": 0.12, "wavenumbers_cm-1": "35i 49 61 77 80 91 94 135 151 153 159 204 212 317 484 561 591 646 689 703 711 1179 1183 1392 1393 1401 1404 2922 2923 2992 2997 3005 3024", "structure_Å": "Al1 0.00 0.00 2.46; C2 1.46 1.11 3.13; H3 2.27 0.47 3.51; H4 1.89 1.76 2.35; H5 1.12 1.76 3.94; C6 -1.65 -0.64 3.28; H7 -2.41 0.14 3.41; H8 -2.09 -1.46 2.69; H9 -1.41 -1.04 4.28; Cl10 -1.21 2.62 1.91; F11 0.82 -1.41 1.69; Al(s) -2.18 1.48 0.01; Al(s) -0.05 3.64 0.00; Al(s) 1.01 -1.52 -0.19"}}, "run_times": ["a search for a fragment's poses with the learned potential PET-MAD (95 atoms): 732 s on 16 vCPUs (Intel Xeon).", "a search for a step's saddles with the learned potential PET-MAD (95 atoms): 1,402 s on 16 vCPUs (AMD EPYC).", "rev-vdW-DF2 search for a saddle and its ends in our DFT code, with the learned potential PET-MAD choosing the steps, 2 runs (95 atoms): 1,067 to 2,024 s each on 16 vCPUs (Intel Xeon).", "rev-vdW-DF2 relaxation of a slab in our DFT code (84 atoms): 34 s on 16 vCPUs (Intel Xeon).", "rev-vdW-DF2 single point on a slab in our DFT code, with a search for lower electronic states, 3 runs (84 to 95 atoms): 20 to 452 s each on 16 vCPUs (AMD EPYC, Intel Xeon).", "r²SCAN+rVV10 single point on a slab in our DFT code, with a search for lower electronic states, 2 runs (84 to 95 atoms): 112 to 130 s each on 16 vCPUs (AMD EPYC).", "optB88-vdW single point on a slab in our DFT code, with a search for lower electronic states, 2 runs (84 to 95 atoms): 71 to 101 s each on 16 vCPUs (AMD EPYC, Intel Xeon).", "RPBE single point on a slab in our DFT code, with a search for lower electronic states, 2 runs (84 to 95 atoms): 28 to 30 s each on 16 vCPUs (AMD EPYC).", "searches for saddles and their ends with a learned potential, and not DFT (95 atoms): 9 s on one shared H100.", "rev-vdW-DF2 force constants of an adsorbate by finite differences in our DFT code, 2 runs (95 atoms): 517 to 659 s each on 16 vCPUs (AMD EPYC, Intel Xeon)."]}